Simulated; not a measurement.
{"formula": "Na6CdBr6Cl2", "space_group": "Fm-3m", "property": "relaxed structure and formation energy", "method": {"name": "r²SCAN+rVV10", "program": "dft"}, "notes": ["A learned potential took the relaxation's first steps, and DFT finished it. No distortion of lower symmetry was looked for, except any that an order of spins or orbitals brings, so the crystal may be unstable against one.", "The hull is built from a list of measured and predicted phases of these elements, in the same method. Most of those were relaxed by a learned potential and then loosely by DFT, which in a few left the potential's cell as it was.", "The formation energy is relative to bcc Na, hcp Cd, solid Br₂ and Cl₂ molecules.", "Our list of phases has no other structure of this formula, so none was compared.", "The gap of a halide in r²SCAN+rVV10 is typically 25 to 35% too narrow, by our tests."], "values": {"formation_energy_eV_per_atom": -1.734, "energy_above_hull_meV_per_atom": 9, "cohesive_energy_eV_per_atom": 3.04, "band_gap_eV": 3.93, "gap_is_direct": true, "least_direct_gap_eV": 3.93, "density_g_per_cm3": 3.44, "volume_Å3_per_atom": 25.78, "magnetic_order": "none", "dimensions_of_bonding": 3, "is_polar": false, "nearest_neighbours_Å": {"Cd–Br": 2.79, "Na–Cl": 2.89}, "neighbours": {"Na": "2 Cl at 2.89 Å and 4 Br at 2.89 Å [NaCl₂Br₄ octahedron, angles 86 to 94°]", "Cd": "6 Br at 2.79 Å [CdBr₆ octahedron]", "Br": "1 Cd at 2.79 Å and 4 Na at 2.89 Å", "Cl": "6 Na at 2.89 Å"}, "lowest_mixture_of_other_formulas": [{"formula": "NaBr", "space_group": "Fm-3m", "share_of_atoms": 0.533, "formation_energy_eV_per_atom": -1.8, "structure_is_from": "the Materials Project"}, {"formula": "NaCl", "space_group": "Fm-3m", "share_of_atoms": 0.267, "formation_energy_eV_per_atom": -2.147, "structure_is_from": "the Materials Project"}, {"formula": "CdBr2", "space_group": "P6_3mc", "share_of_atoms": 0.2, "formation_energy_eV_per_atom": -1.048, "structure_is_from": "the Materials Project"}], "energy_above_that_mixture_meV_per_atom": 9}, "structure": {"cell": {"a": 11.565}, "sites": [["Na", "24d", 0, 0.25, 0.25], ["Cd", "4a", 0, 0, 0], ["Br", "24e", 0.2414, 0, 0], ["Cl", "8c", 0.25, 0.25, 0.25]], "relaxed_in": "r²SCAN+rVV10", "before_relaxation": {"source": "a calculated one, made by putting other elements into a structure from the Materials Project or the Crystallography Open Database and relaxing it with the learned potential PET-OMat", "space_group": "Fm-3m", "cell": {"a": 11.835}, "sites": [["Na", "24d", 0, 0.25, 0.25], ["Cd", "4a", 0, 0, 0], ["Br", "24e", 0.2388, 0, 0], ["Cl", "8c", 0.25, 0.25, 0.25]]}}, "notes_on_the_results": {"notes": ["Through its 4 Br and 2 Cl, Na shares edges with 8 Na and 2 Cd, and corners with 6 Na (Na–Br/Cl–Na 176 to 180°). Through its 6 Br, Cd shares edges with 12 Na.", "No moments survive from a start with parallel spins.", "The band gap is direct, at Γ."], "on_the_method": {"known_error": "On compounds with a large volume per atom in our tests, it missed measured formation enthalpies by 0.06 eV per atom and volumes by 1.7% on average. Its competing phases and elements may have used any of our builds. Put on one zero, their energies agreed within 0.13 meV per atom in nine of ten, but about one magnetic run in fifty ended in another state."}}, "run_times": {"relaxation_and_ground_state": ["The learned potential PET-MAD, first guess at the structure, which DFT may not use (15 atoms): 14 s on 4 vCPUs (AMD EPYC).", "r²SCAN+rVV10 single point, 2 runs (15 atoms): 9 s (5×5×5 k-mesh) and 17 s (3×3×3 k-mesh, spin-polarised) on 4 vCPUs (Intel Xeon).", "r²SCAN+rVV10 relaxation (15 atoms, 3×3×3 k-mesh, 5 steps): 22 s on 4 vCPUs (Intel Xeon).", "r²SCAN+rVV10 single point with band energies, 2 runs (15 atoms, 3×3×3 k-mesh): 11 s (bands at 22 k-points) and 12 s (bands at 2 k-points) on 4 vCPUs (Intel Xeon).", "Together these used 5.7 vCPU-minutes."]}}